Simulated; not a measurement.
{"material": "amorphous Zn₅₇Sn₄₃ oxide", "nominal_atomic_percent": {"O": 58.85, "Sn": 17.7, "Zn": 23.46}, "how_its_cells_were_made": "The learned potential PET-MAD-S 1.6 cooled 6 melts of about 102 atoms (starting temperature 2900 to 3500 K) at 64 to 78 K/ps, with its pressure corrected to DFT's, to 45% of their starting temperature, and then to 300 K in a few ps. VASP, in r²SCAN+rVV10 without spin, then relaxed each glass's atoms and volume at 0 K. Springs kept the hot anions from pairing. So fast a quench leaves more disorder than a real glass has, and the composition may really crystallise or unmix.", "cell": "Number 5 of 6. One cell's values scatter about the glass's.", "atoms_in_the_cell": {"O": 60, "Sn": 18, "Zn": 24}, "structure": {"method": "A learned potential's quench, last relaxed in r²SCAN+rVV10 by our DFT code.", "cubic_cell_side_angstrom": 10.785, "positions_angstrom": {"O": [[2.47, 1.23, 0.72], [5.74, 5.28, 2.89], [9.6, 0.22, 5.19], [0.62, 3.02, 3.83], [1.7, 9.23, 10.37], [4.0, 8.96, 4.4], [8.09, 9.33, 2.61], [8.68, 2.48, 10.39], [0.35, 5.35, 2.48], [0.26, 0.35, 2.39], [3.96, 3.87, 10.39], [4.8, 0.61, 5.28], [7.03, 9.88, 10.12], [5.6, 2.58, 2.48], [0.23, 7.79, 7.39], [4.94, 6.01, 7.84], [7.26, 4.12, 8.23], [8.23, 5.13, 5.84], [1.04, 10.23, 7.74], [5.27, 10.54, 1.74], [2.91, 0.67, 3.35], [3.45, 9.59, 6.79], [5.89, 7.92, 2.78], [1.13, 9.46, 4.75], [2.29, 5.05, 7.35], [3.64, 6.18, 1.53], [8.06, 3.84, 2.55], [6.11, 7.29, 5.51], [2.83, 8.61, 1.95], [9.31, 7.98, 5.28], [5.4, 4.26, 5.75], [10.73, 7.86, 2.12], [6.0, 1.82, 10.45], [8.4, 6.5, 3.26], [10.29, 2.58, 6.84], [7.5, 7.43, 0.64], [9.66, 10.13, 0.13], [10.61, 0.99, 9.37], [2.96, 3.62, 2.61], [9.3, 9.68, 7.92], [1.65, 6.0, 10.45], [3.08, 7.66, 8.85], [3.08, 6.09, 4.48], [4.87, 2.01, 8.11], [1.77, 1.36, 5.98], [8.52, 1.24, 1.94], [7.0, 9.76, 5.12], [10.03, 7.62, 10.15], [2.03, 2.74, 8.84], [7.27, 2.39, 5.35], [3.98, 10.76, 9.72], [4.83, 8.14, 10.71], [0.29, 2.85, 1.16], [7.89, 7.0, 7.81], [0.16, 5.69, 5.43], [6.41, 4.38, 0.44], [7.35, 0.88, 7.74], [10.14, 5.04, 8.17], [5.86, 9.24, 7.9], [9.13, 5.2, 0.48]], "Sn": [[4.04, 7.31, 3.21], [2.89, 7.57, 0.13], [10.77, 6.29, 0.71], [10.49, 9.41, 6.19], [2.81, 10.59, 5.16], [0.99, 1.5, 7.83], [10.1, 1.22, 0.62], [5.27, 9.21, 5.96], [5.81, 0.38, 9.01], [7.18, 2.48, 1.13], [4.52, 4.29, 1.55], [7.44, 5.68, 1.68], [6.59, 5.65, 6.86], [10.73, 9.34, 9.38], [9.56, 6.41, 6.8], [7.49, 8.06, 4.12], [1.75, 2.01, 2.38], [6.31, 9.01, 1.07]], "Zn": [[3.5, 10.43, 0.96], [8.37, 3.31, 6.69], [3.43, 1.93, 9.96], [0.59, 4.29, 6.78], [1.11, 9.37, 2.65], [9.14, 8.54, 1.11], [7.72, 0.59, 5.83], [2.87, 9.65, 8.62], [9.19, 10.78, 3.24], [1.81, 4.84, 3.68], [2.48, 4.57, 9.3], [8.75, 1.18, 8.87], [5.41, 2.29, 6.29], [6.55, 3.77, 4.05], [10.31, 6.64, 3.8], [7.71, 8.73, 8.63], [1.85, 6.87, 7.65], [4.95, 0.88, 3.29], [5.71, 3.5, 9.29], [8.82, 4.41, 9.49], [0.01, 1.77, 5.06], [5.05, 7.64, 8.83], [9.97, 3.75, 2.55], [3.8, 5.3, 6.14]]}}, "density": {"method": "The volume that VASP's r²SCAN+rVV10 gave after the learned potential's quench.", "known_error": "It was 4% from the measured density (root mean square) in 45 oxide glasses and dense films.", "g_per_cm3": 6.18}, "thermal_conductivity": {"method": "Calculated by the harmonic theory of Allen and Feldman, in r²SCAN+rVV10 without spin, by our plane-wave PAW DFT code. That relaxed the cell's atoms again at its volume, to 0.003 eV/Å, and found its force constants by perturbation theory, at 500 eV and Γ. They were interpolated to 4×4×4 wavevectors, with the long-ranged forces of the Born charges. A mode's diffusivity sums its couplings to the others by the heat flux, and we gave that sum's delta function a Gaussian's standard deviation of 0.98 meV, which is four spacings of the lower half of the modes. The modes have Bose–Einstein statistics, and the structure is frozen at every temperature. Anharmonicity, the long free paths of sound waves, any electrons' heat and a film's interfaces are left out.", "known_error": "It usually reads low, and it failed its check on films. For about 55 bulk oxide glasses at room temperature, it gave a median 0.8 of the measured value, and 0.65 to 1.1 for eight in ten. About a quarter of those were measured as diffusivities, which we multiplied by our own heat capacities. For 19 oxide and nitride films the median was 0.8 too, but that range was 0.5 to 1.6, and it predicted the changes between one laboratory's films no better than assuming none. In–Zn and In–Ga–Zn oxides read 0.45 to 0.75, and no oxide of Hf or Zr could be checked. Other temperatures are nearly unchecked, and the cold values can be much lower still, as Si₃N₄'s was at 100 K.", "at_300_k_w_per_m_k": 0.801, "along_x_y_and_z_at_300_k_w_per_m_k": [0.826, 0.781, 0.797], "by_temperature_w_per_m_k": {"100 K": 0.452, "150 K": 0.594, "200 K": 0.69, "250 K": 0.756, "300 K": 0.801, "400 K": 0.856, "500 K": 0.885, "600 K": 0.903}}, "dielectric_response": {"method": "Perturbation theory in r²SCAN+rVV10 by our DFT code, on a shifted 2×2×2 mesh, with the ions' part from the harmonic modes at Γ. One soft mode can dominate that part in a cell.", "known_error": "These weren't themselves checked against measurements. In 356 oxide cells both constants were a median 2% above those of a method in VASP, whose static constant erred by about 25% against measured oxides. That one was 1.6 to 1.8 times too high for five of nine films with much La or Zr, and only 0.4 to 0.6 of the four highest measured constants, those of Nb₂O₅, SrTa₂O₆, LaLuO₃ and a bismuth borate.", "electronic_dielectric_constant": 4.27, "static_dielectric_constant": 15.7, "mean_born_charges_e": {"O": -2.07, "Sn": 3.97, "Zn": 2.19}}, "run_times": ["r²SCAN+rVV10 relaxation, perturbation theory with a field and Allen–Feldman sums in our DFT code (102 atoms): 658 s on 16 vCPUs (AMD EPYC)."]}